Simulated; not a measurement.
{"formula": "HfZrMnFe", "space_group": "F-43m", "property": "orbital make-up of the electronic states", "method": {"name": "r²SCAN, with Löwdin's projections of the states", "program": "our DFT code", "known_error": "In our tests on 61 crystals, our DFT code and VASP agreed within 0.05 eV on a centre and 1 point on a share nine times in ten, but another choice of orbitals often changes a share by 10 to 60% of itself, and typically moves a centre by 0.1 eV, or by 0.3 for an early metal's d and 0.7 for a metal's p."}, "notes": ["Our DFT code projects the states on free atoms' orbitals, made orthogonal by Löwdin's method, and our own script averages over energy, so counts and shares are approximate.", "A shell's centre is the mean energy of the middle 80% of its filled states, over all its element's atoms, and its marks are the means around their 10% and 90% points. Its count includes its share of the bonds, so a formally empty shell has one too.", "Energies are from the Fermi level, and states are counted down to −12 eV, or −17 for Hf 5d and Zr 4d. A shell may have gaps between its marks, so its centre is a mean and needn't be a level. Weight in a distant band can pull a mark far out, and the centre too.", "Densities of states are of both spins, and are converged to about 5%, except beside narrow peaks and in dips. Those at the Fermi level are averaged over about 0.1 eV, so beside a steep edge they take in its tail.", "The rest of the states lies in shells that aren't named, such as most elements' outer s, or in no orbital, as between the atoms. Most metals' empty p shells aren't projected on, so their neighbours' counts and shares take in part of that weight.", "These states are calculated without spin–orbit coupling, which would split Hf 5d.", "The remaining notes are on the crystal's structure and ground state.", "r²SCAN puts the magnetic metals Cr, Fe and Co too low in energy beside many of their compounds, so one that has been made can seem unstable, most of all where that element is among its competing phases.", "r²SCAN can give a metal moments that are too large, or that the real one lacks, and can choose the wrong order."], "values": {"filled_shells": {"Hf 5d": {"electrons_per_atom": 3.2, "centre_eV": -2.05, "lower_mark_eV": -3.9, "upper_mark_eV": -0.4}, "Zr 4d": {"electrons_per_atom": 3.2, "centre_eV": -2.08, "lower_mark_eV": -4.0, "upper_mark_eV": -0.5}, "Mn 3d": {"electrons_per_atom": 5.6, "centre_eV": -2.87, "lower_mark_eV": -3.8, "upper_mark_eV": -0.9}, "Fe 3d": {"electrons_per_atom": 6.8, "centre_eV": -2.04, "lower_mark_eV": -3.4, "upper_mark_eV": -0.6}}, "states_at_the_fermi_level_per_eV_per_atom": 1.05, "mean_states_per_eV_per_atom_in_ranges_from_the_fermi_level": {"−1.5 to 0 eV": 1.05, "−0.3 to 0 eV": 0.95, "0 to 0.3 eV": 1.16, "0 to 1.5 eV": 0.88}, "shares_at_the_fermi_level_percent": {"Mn 3d": 27, "Hf 5d": 20, "Zr 4d": 19, "Fe 3d": 15, "the rest": 19}, "states_at_the_fermi_level_per_eV_per_atom_of_its_element": {"Hf 5d": 0.83, "Zr 4d": 0.79, "Mn 3d": 1.14, "Fe 3d": 0.61}}, "structure": {"cell": {"a": 6.545}, "sites": [["Hf", "4a", 0, 0, 0], ["Zr", "4b", 0.5, 0.5, 0.5], ["Mn", "4c", 0.25, 0.25, 0.25], ["Fe", "4d", 0.75, 0.75, 0.75]], "relaxed_in": "r²SCAN", "starting_structure": "a calculated one from the Alexandria database"}, "ground_state": {"method": "r²SCAN", "program": "our DFT code", "energy_above_hull_meV_per_atom": 140, "magnetic_order": "ferrimagnetic"}, "notes_on_the_results": {"notes": ["Within 1.5 eV of the Fermi level the density of states, per eV and atom and averaged over about 0.1 eV, is highest (1.37) at −0.60 eV. It stays above half of that from −1.68 to +1.28 eV, which reaches beyond those 1.5 eV. Within 1.5 eV of the Fermi level it is lowest (0.30) at +1.45 eV."]}, "run_times": {"this_property": ["Our DFT code, r²SCAN single point with density of states (4 atoms, 9×9×9 k-mesh, 17×17×17 k-mesh for the density of states, spin-polarised): 78 s on 4 vCPUs (Intel Xeon)."]}}